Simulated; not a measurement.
{"formula": "ZrO2", "space_group": "P4_2/nmc", "property": "a dopant's or impurity's charge states, levels and formation energy", "of": {"defect": "Y on Zr's site"}, "series": ["Guests on Zr's site in ZrO2 (P4_2/nmc)", "Y on Zr's site in different crystals"], "results": {"r²SCAN": {"method": {"name": "r²SCAN supercell at one k-point, searched from several starting structures in PBEsol, corrected for its size, and set against HSE06's band edges, with the energies of the states that are stable or nearly so from a larger supercell of 144 atoms", "program": "VASP 6.6.1 for the supercells and the alignment of the band edges, and our DFT code for the host's permittivities, gap in HSE06 and competing phases, with our own scripts for the search, the relaxations and the size correction", "known_error": "As it's run here, 23 levels of single acceptors were 0.20 eV from measured ones on average, or 48% of their mean depth, and mostly too deep. It gave no value for 1 more, which may be the harder ones. The tests of the method as it's run here weren't blind: the calculation, and our rules for which values count, were refined after results on those cases had been seen, though nothing was fitted to them. With earlier builds and no larger supercell, a blind test missed our pass mark on 15 acceptors, whose depths were 0.20 eV from measured ones on average (75% of the mean depth), and mostly too large. Formation energies were checked only for 8 interstitial 3d metals in Si, and were 0.43 eV (16%) from measured ones on average, and mostly too low.", "formation_energies": "They are VASP's, all lowered by 0.02 eV, which is our DFT code's difference from it on single points at a charge of −1, each with its own elements. That is because VASP's PAW files here are lighter."}, "values": {"host_band_gap_in_HSE06_eV": 5.71, "stable_charges": [1, -1], "transition_levels": [{"charges": "+1/-1", "above_valence_band_eV": 1.36, "below_conduction_band_eV": 4.34}], "formation_energy_with_fermi_level_at_valence_band_top_eV": {"+1": 0.22, "-1": 2.95}, "formation_energy_with_fermi_level_in_mid_gap_eV": 0.09, "growth_for_these_energies": {"favours_the_defect": "most", "chemical_potentials_from_elements_at_0_K_eV": {"Y": -8.47, "Zr": -8.96}, "in_equilibrium_with": ["O₂ gas at 1000 K and 1 bar", "solid Y₂Zr₄O₁₁ from our own calculations"]}, "further_charges_may_be_stable": true}, "bader_charges": {"method": "Bader's partition of r²SCAN's density in our DFT code, on VASP's structures and spins, in units of e. They are usually much smaller than formal charges.", "by_the_cell's_charge": {"+1": {"guest": 2.27, "atom_that_it_replaces": 2.7, "nearest_neighbours": [{"element": "O", "count": 8, "mean_charge": -1.29, "in_the_perfect_crystal": -1.35}]}, "−1": {"guest": 2.25, "atom_that_it_replaces": 2.7, "nearest_neighbours": [{"element": "O", "count": 8, "mean_charge": -1.37, "in_the_perfect_crystal": -1.35}]}}}, "second_code": {"method": "Our DFT code repeated the stable states in r²SCAN as single points on VASP's structures and spins, with its own PAW files and its own energies of the elements. It then searched each for a lower electronic state, with the spin free and the atoms held. The structures, the band edges, any change in a larger supercell and any hydrogen-like estimate are taken from the first calculation, so those aren't checked.", "levels_above_valence_band": {"(+1/−1)": {"VASP_eV": 1.36, "dft_eV": 1.39, "difference_as_percent_of_the_gap": 0.4}}, "formation_energy_from_the_elements_in_mid_gap": {"VASP_eV": 0.61, "dft_eV": 0.59, "difference_as_percent": -3.9}, "search_by_charge": {"+1": "It found no state more than 0.05 eV lower.", "−1": "It found no state more than 0.05 eV lower."}}}, "HSE06": {"method": {"name": "HSE06 supercell at one k-point, with the atoms relaxed from where r²SCAN left them after a search in PBEsol, and corrected for its size, with r²SCAN's changes of energy in a larger supercell of 144 atoms", "program": "Our DFT code, after the semilocal runs in VASP 6.6.1, with our own scripts for the search, the relaxations and the size correction", "known_error": "As it's run here, 22 levels of single acceptors were 0.12 eV from measured ones on average, or 29% of their mean depth. It gave no value for 2 more, which may be the harder ones. The tests of the method as it's run here weren't blind: the calculation, and our rules for which values count, were refined after results on those cases had been seen, though nothing was fitted to them."}, "values": {"host_band_gap_eV": 5.71, "stable_charges": [1, -1], "transition_levels": [{"charges": "+1/-1", "above_valence_band_eV": 1.5, "below_conduction_band_eV": 4.2}], "further_charges_may_be_stable": true}}, "DD-RSH-CAM": {"method": {"name": "DD-RSH-CAM supercell at one k-point, with the atoms relaxed from where r²SCAN left them after a search in PBEsol, and corrected for its size, with r²SCAN's changes of energy in a larger supercell of 144 atoms", "program": "Our DFT code, after the semilocal runs in VASP 6.6.1, with our own scripts for the search, the relaxations and the size correction", "known_error": "As it's run here, 20 levels of single acceptors were 0.53 eV from measured ones on average, or 122% of their mean depth, and mostly too deep. We count that as a miss. It gave no value for 4 more, which may be the harder ones. The tests of the method as it's run here weren't blind: the calculation, and our rules for which values count, were refined after results on those cases had been seen, though nothing was fitted to them."}, "values": {"host_band_gap_eV": 6.64, "stable_charges": [1, -1], "transition_levels": [{"charges": "+1/-1", "above_valence_band_eV": 2.14, "below_conduction_band_eV": 4.5}], "further_charges_may_be_stable": true}}}, "formation_energy_from_the_elements_in_mid_gap": {"about": "The guest comes from its element at 0 K, and any atom that it replaces returns to its own, so no compound limits their chemical potentials. The Fermi level is in the middle of HSE06's gap, and each method has its own lowest charge there. The elements have r²SCAN's structures and magnetic orders in each method, but for weak moments and moves worth under 0.05 eV, and any change that r²SCAN found in a larger supercell is added in each. Unless it's noted otherwise, the r²SCAN and rev-vdW-DF2 values are VASP's, shifted by our DFT code's difference from it on single points in r²SCAN. The HSE06 value comes from the same code and supercells as its levels, with no dispersion forces. The rev-vdW-DF2 value comes from single points in VASP on r²SCAN's structures and spins, at each charge within 0.5 eV of the lowest in r²SCAN. HSE06's and rev-vdW-DF2's formation energies haven't been checked against measurements. HSE06's value rests on elemental Y and Zr, and a hybrid is poorly suited to a metal with partly filled d bands.", "r²SCAN": {"program": "VASP, shifted towards our DFT code", "charge": -1, "energy_eV": 0.59}, "HSE06": {"program": "our DFT code", "charge": -1, "energy_eV": 0.56, "by_charge_with_fermi_level_at_valence_band_top_eV": {"+1": 0.41, "−1": 3.41}}, "rev-vdW-DF2": {"program": "VASP, shifted towards our DFT code", "charge": -1, "energy_eV": 0.39}, "agreement": {"on_the_sign": "they agree", "spread_eV": 0.2, "spread_as_percent_of_the_mean_size": 39}}, "explaining_quantities": {"about": "These are for the first supercell, and the charges that came out stable, except those whose energy is only an estimate. Each functional relaxes from the last one's structure, and stops once it's predicted to gain under 8 meV more (16 in r²SCAN, after its first step), so distances may be a few hundredths of an Å off its own minimum, or still the last one's. One k-point can split bonds that should be equal, by as much as 6% for a soft centre in a narrow gap, and so a splitting of that size doesn't show a real distortion. A guest's move off its site may be false too. Orbitals are Kohn–Sham ones at the supercell's one k-point, which misses the band edges, and count from that functional's own valence-band top with no correction for the cell's charge, so they aren't transition levels. The nearest atoms needn't all be bonded.", "host_band_edges_on_r²SCAN's_structure_with_the_mean_potentials_aligned": {"r²SCAN": {"valence_band_top_eV": 0.0, "conduction_band_bottom_eV": 4.59}, "HSE06": {"valence_band_top_eV": -0.72, "conduction_band_bottom_eV": 4.99}}, "host_static_permittivity_in_r²SCAN_principal_values": [18.0, 76.2, 76.2], "r²SCAN": {"moments_and_shares": "within VASP's atomic spheres", "nearest_atoms_of_the_replaced_atom_Å": {"O": [2.08, 2.08, 2.08, 2.08, 2.39, 2.39, 2.39, 2.39]}, "by_charge": {"+1": {"no_atom_moved_in_this_functional": true, "nearest_atoms_Å": {"O": [2.2, 2.23, 2.25, 2.36, 2.41, 2.46, 2.46]}, "guest_off_its_site_Å": 0.09, "largest_move_of_a_host_atom_Å": 1.14, "the_cell's_moment_μB": 0, "highest_filled_orbital": {"eV": 0.02, "percent_on_the_guest": 1}, "lowest_empty_orbital": {"eV": 4.1, "percent_on_the_guest": 3}}, "-1": {"no_atom_moved_in_this_functional": true, "nearest_atoms_Å": {"O": [2.22, 2.22, 2.22, 2.22, 2.42, 2.42, 2.42, 2.42]}, "guest_off_its_site_Å": 0.0, "largest_move_of_a_host_atom_Å": 0.15, "the_cell's_moment_μB": 0, "highest_filled_orbital": {"eV": -0.05, "percent_on_the_guest": 0}, "lowest_empty_orbital": {"eV": 4.75, "percent_on_the_guest": 0}}}}, "HSE06": {"moments_and_shares": "Hirshfeld's and Voronoi's, in our DFT code", "nearest_atoms_of_the_replaced_atom_Å": {"O": [2.07, 2.07, 2.07, 2.07, 2.4, 2.4, 2.4, 2.4]}, "by_charge": {"+1": {"nearest_atoms_Å": {"O": [2.22, 2.24, 2.27, 2.36, 2.41, 2.46, 2.46]}, "guest_off_its_site_Å": 0.08, "largest_move_of_a_host_atom_Å": 1.13, "the_cell's_moment_μB": 0, "highest_filled_orbital": {"eV": -0.02, "percent_on_the_guest": 0}, "lowest_empty_orbital": {"eV": 5.77, "percent_on_the_guest": 2}}, "-1": {"nearest_atoms_Å": {"O": [2.22, 2.22, 2.22, 2.23, 2.43, 2.43, 2.43, 2.43]}, "guest_off_its_site_Å": 0.0, "largest_move_of_a_host_atom_Å": 0.16, "the_cell's_moment_μB": 0, "highest_filled_orbital": {"eV": -0.08, "percent_on_the_guest": 0}, "lowest_empty_orbital": {"eV": 5.88, "percent_on_the_guest": 0}}}}, "DD-RSH-CAM": {"moments_and_shares": "Hirshfeld's and Voronoi's, in our DFT code", "nearest_atoms_of_the_replaced_atom_Å": {"O": [2.06, 2.06, 2.06, 2.06, 2.41, 2.41, 2.41, 2.41]}, "by_charge": {"+1": {"nearest_atoms_Å": {"O": [2.2, 2.22, 2.23, 2.27, 2.36, 2.42, 2.47, 2.47]}, "guest_off_its_site_Å": 0.09, "largest_move_of_a_host_atom_Å": 1.13, "the_cell's_moment_μB": 0, "highest_filled_orbital": {"eV": -0.03, "percent_on_the_guest": 0}, "lowest_empty_orbital": {"eV": 6.75, "percent_on_the_guest": 1}}, "-1": {"nearest_atoms_Å": {"O": [2.22, 2.22, 2.22, 2.22, 2.44, 2.44, 2.44, 2.44]}, "guest_off_its_site_Å": 0.0, "largest_move_of_a_host_atom_Å": 0.16, "the_cell's_moment_μB": 0, "highest_filled_orbital": {"eV": -0.08, "percent_on_the_guest": 0}, "lowest_empty_orbital": {"eV": 6.82, "percent_on_the_guest": 0}}}}}, "structure": {"host": {"relaxed_in": "r²SCAN", "relaxed_by": "our DFT code", "origin_choice": 2, "cell": {"a": 3.601, "c": 5.227}, "sites": [["Zr", "2a", 0.75, 0.25, 0.75], ["O", "4d", 0.25, 0.25, 0.0532]], "starting_structure": "a calculated one from the Materials Project"}, "defect_in_r²SCAN": {"supercell_vectors_Å": [[3.601, 7.202, -5.227], [3.601, 7.202, 5.227], [7.202, -3.601, -5.227]], "the_16_nearest_atoms_from_the_guest_by_charge_Å": {"+1": [["O", -0.07, 1.9, 1.12], ["O", 1.85, 0.04, -1.21], ["O", -0.11, -1.92, 1.13], ["O", -1.97, 0.0, -1.08], ["O", 1.83, -0.07, 1.49], ["O", -0.07, -1.82, -1.57], ["O", -1.92, 0.04, 1.54], ["O", -0.04, 1.9, -1.56], ["O", -1.99, 0.02, -2.56], ["Zr", 1.72, 1.72, 2.55], ["Zr", 1.71, -1.66, -2.63], ["Zr", 3.56, -0.03, -0.03], ["Zr", -0.09, -3.57, -0.05], ["Zr", -0.03, 3.62, -0.02], ["Zr", 1.75, -1.85, 2.59], ["Zr", -1.87, -1.78, 2.58]], "-1": [["O", 0.0, 1.9, 1.14], ["O", -1.9, 0.0, -1.14], ["O", 0.0, -1.91, 1.14], ["O", 1.9, 0.0, -1.14], ["O", 1.84, 0.0, 1.58], ["O", 0.0, 1.84, -1.57], ["O", 0.0, -1.84, -1.58], ["O", -1.84, 0.0, 1.58], ["Zr", 0.01, 3.59, 0.0], ["Zr", -3.59, 0.01, 0.01], ["Zr", -0.01, -3.59, 0.0], ["Zr", 3.59, -0.01, 0.0], ["Zr", 1.8, -1.78, -2.62], ["Zr", 1.78, 1.8, 2.62], ["Zr", -1.8, 1.78, -2.62], ["Zr", 1.81, 1.79, -2.61]]}}}, "notes": {"on all the methods": ["Charges from +1 to −1 were calculated, in a supercell of 60 atoms whose images lie 9.6 Å apart. There, at one mean-value k-point, away from Γ, VASP relaxed 41 defect structures with PBEsol, and then, with r²SCAN, the best at each charge that the defect held. A relaxation stops, often at its first step in the second functional, once it is predicted to gain under 4 meV more in the first or 8 meV in the second (16 after its first step), and that gain is counted. One that runs out of steps may have up to 50 meV left. The size correction (after Kumagai and Oba) uses a static permittivity of 18 to 76 by axis. Of the structures in PBEsol, 16 began from random distortions, at charges of +1 and −1, and ten of these came to no usable end. Where PBEsol left other forms near the best there, the lowest few were relaxed in r²SCAN too. Next, one in PBEsol began from the best structure of a nearby charge. Last, at +1, nine in PBEsol began with two of the host's O atoms joined, which led to a lower state at a charge of +1. That stage, with its finds carried to nearby charges, lowered the first supercell's own state by 0.50 eV at +1.", "The search didn't go past a charge of +1, at which two O are bonded to each other. Such a state can often take a further hole, so a higher charge may be stable.", "This Y has no valence electron left to give once the defect's charge is −1, so at +1 the further holes are on the host's atoms.", "Only the nearest neighbours are listed, so longer bonds may be left out.", "Every value leaves out spin–orbit coupling, which in r²SCAN hardly changes the host's gap.", "The host was relaxed with its symmetry kept. On a coarser k-mesh that both codes took, VASP's gap with the supercell's PAW files differs from our DFT code's in HSE06 by +0.002 eV (+0.0%), and in DD-RSH-CAM by +0.007 eV (+0.1%).", "DD-RSH-CAM's share of exact exchange comes from the electronic permittivity in r²SCAN, and wasn't made self-consistent. Fitted to the screening in the random-phase approximation on r²SCAN's bands, its inverse range is 1.49 Å⁻¹.", "The search can still miss a lower structure. In 91 settled defects of a random sample, twelve further random starting structures at each charge that they held lowered the least energy at some Fermi level by over 0.1 eV in 11, in r²SCAN's first supercell. The median of those falls was 0.4 eV (17% of the gap), and the largest 1.9 eV. Counting unstable charges too, 27 of 424 states fell by over 0.1 eV. This record's values include no such further random structures.", "To scale any error here, 0.1 eV is 1.8% of this crystal's gap in HSE06. The tests and other runs of ours that the methods' notes cite mostly used earlier builds of the programs."], "on r²SCAN": ["Aligned by the mean electrostatic potential, HSE06's valence-band top lies 0.72 eV below r²SCAN's, and its conduction-band bottom 0.40 eV above r²SCAN's, whose gap is 4.59 eV with the supercell's settings. Unless it is said below, a deep level stays put while those edges move, so its depth changes by that edge's shift.", "With r²SCAN, VASP also relaxed the states that are stable or nearly so in a larger supercell, of 144 atoms whose images lie 12.7 Å apart, and corrected them likewise. That changed their energies by −0.09 eV at +1 and +0.03 eV at −1. The results include those changes, while the structures are the first cell's. Any other charge takes the change of the nearest one that was repeated. Counting from the valence-band top, the first cell alone gave (+1/−1) at 1.30 eV.", "The level (+1/−1) takes more than one electron at once (negative U), and there the charge 0 lies 0.59 eV higher with its hole self-trapped (and its self-interaction taken out).", "At a charge of −1, it has 8 O at 2.22 to 2.42 Å, where Zr had 8 O at 2.07 to 2.40 Å. At a charge of +1, it has 8 O at 2.20 to 2.46 Å, where Zr had 8 O at 2.07 to 2.40 Å, and one O atom has moved 1.1 Å towards the defect's site, and two O have formed a bond of 1.48 Å.", "These further numbers aren't settled. The distortion that traps the hole costs 1.45 eV, so that its light would peak at 3.49 eV.", "With the Fermi level at the valence-band top, the formation energy is 2.17 eV at a charge of 0. By these runs that charge is never stable.", "O₂ is taken as no richer than at 1000 K and 1 bar, and all else is at 0 K. With the Fermi level less than 2.76 eV below the conduction-band bottom its energy is below zero, so it would form until it had pushed the Fermi level back.", "Where Y has a partly filled d shell, its levels are less sure, since r²SCAN misplaces such a shell. HSE06 often makes so wide a gap too narrow, by a few tenths of an eV or, in the widest, by over 2 eV, so levels may lie further from one edge or both than is given, and one just inside the true gap may be missed. The edges' error also passes into the formation energies of charged states, and of those with a shallow or localised carrier.", "The chemical potentials rest on energies at 0 K in r²SCAN, by our DFT code, of the elements, the host and any competing phases, each relaxed within its symmetry and searched for lower magnetic states in small cells. Those phases were picked from lists of known and predicted crystals by earlier calculations and learned potentials' estimates, so one may have been missed. Unmeasured cells that seem to be only the host with a little of the guest weren't counted.", "The potentials depend on a compound of which our lists have no measured structure. If it isn't really so stable, the defect would usually cost less.", "Between the charges +1 and −1 this Y's Bader charge changes by only 0.02 e, so the carriers that make that difference probably lie mostly on the host's atoms."], "on HSE06": ["Our DFT code then relaxed the perfect cell and three of the defect's structures in HSE06, on the same lattice. The perfect cell's atoms moved by up to 0.02 Å, which gained 0.02 eV, and the defect's structures were given the same moves beforehand. The valence-band top and the gap of 5.71 eV are HSE06's by our DFT code for the crystal's own cell, whose atoms were relaxed likewise, but on a k-mesh and with its symmetry kept. That hardly changed the gap.", "At each structure's end our DFT code searched for a lower electronic state, with the net spin free. The atoms were held in that search, so it can miss a state that is lower only once they have moved. For the states that count it found none more than 0.03 eV lower.", "With r²SCAN, VASP also relaxed the states that are stable or nearly so in a larger supercell, of 144 atoms whose images lie 12.7 Å apart, and corrected them likewise. That changed their energies by −0.09 eV at +1 and +0.03 eV at −1. HSE06 wasn't run in that cell, and its energies at those charges are given the same changes. Any other charge takes the change of the nearest one that was repeated.", "As the Fermi level rises through the gap, the defect's charge goes from +1 to −1. (+1/−1) lies 1.50 eV above the valence-band top and 4.20 eV below the conduction-band bottom. It takes more than one electron at once (negative U), and there the charge 0 lies 0.81 eV higher.", "Counting from the valence-band top, the study from r²SCAN's energies, in the same gap, has (+1/−1) at 1.36 eV.", "At a charge of −1, it has 8 O at 2.22 to 2.43 Å, where Zr had 8 O at 2.07 to 2.41 Å.", "The defect's own relaxation in HSE06 gained 0.06 eV at +1, 0.03 eV at 0 and 0.00 eV at −1.", "HSE06 often makes so wide a gap too narrow, by a few tenths of an eV or, in the widest, by over 2 eV, so levels may lie further from one edge or both than is given, and one just inside the true gap may be missed."], "on DD-RSH-CAM": ["Our DFT code then relaxed the perfect cell and three of the defect's structures in DD-RSH-CAM, on the same lattice. The perfect cell's atoms moved by up to 0.03 Å, which gained 0.08 eV, and the defect's structures were given the same moves beforehand. The valence-band top and the gap of 6.64 eV are DD-RSH-CAM's by our DFT code for the crystal's own cell, whose atoms were relaxed likewise, but on a k-mesh and with its symmetry kept. That widened the gap by 0.03 eV. DD-RSH-CAM's share of exact exchange falls from 100% at short range to 20% at long range, which is the inverse of the crystal's electronic permittivity, and is half way between at 0.3 Å. Where a band edge is made of d levels whose shell isn't full, DD-RSH-CAM's gap can be far too wide: by 1 to 3 eV in the monoxides from MnO to NiO (Liu et al., 2020, J. Phys.: Condens. Matter 32, 015502). In our tests it is 0.7 eV too wide in TiO₂, whose shell is empty, and in LiCoO₂, whose cobalt has no moment, it is 6.5 eV where HSE06 gives 4.2.", "At each structure's end our DFT code searched for a lower electronic state, with the net spin free. The atoms were held in that search, so it can miss a state that is lower only once they have moved. For the states that count it found none more than 0.03 eV lower.", "With r²SCAN, VASP also relaxed the states that are stable or nearly so in a larger supercell, of 144 atoms whose images lie 12.7 Å apart, and corrected them likewise. That changed their energies by −0.09 eV at +1 and +0.03 eV at −1. DD-RSH-CAM wasn't run in that cell, and its energies at those charges are given the same changes. Any other charge takes the change of the nearest one that was repeated.", "As the Fermi level rises through the gap, the defect's charge goes from +1 to −1. (+1/−1) lies 2.14 eV above the valence-band top and 4.50 eV below the conduction-band bottom. It takes more than one electron at once (negative U), and there the charge 0 lies 0.79 eV higher.", "Counting from the valence-band top, the study from r²SCAN's energies, in HSE06's gap of 5.7 eV, has (+1/−1) at 1.36 eV. That puts (+1/−1) 4.34 eV below HSE06's conduction-band bottom.", "At a charge of −1, it has 8 O at 2.22 to 2.44 Å, where Zr had 8 O at 2.06 to 2.42 Å. At a charge of +1, it has 8 O at 2.20 to 2.47 Å, where Zr had 8 O at 2.06 to 2.42 Å, and one O atom has moved 1.1 Å towards the defect's site, and two O have formed a bond of 1.42 Å.", "The defect's own relaxation in DD-RSH-CAM gained 0.11 eV at +1, 0.06 eV at 0 and 0.01 eV at −1."]}, "run_times": ["HSE06 single point, with a search for lower states, in our DFT code (60 atoms): 11 s on one H200.", "HSE06 relaxation, with a search for lower states, in our DFT code (60 atoms): 10 s on one H200.", "HSE06 band edges of the host in our DFT code (6 atoms): 7 s on 16 vCPUs (AMD EPYC).", "HSE06 relaxation of the host's own cell in our DFT code (6 atoms): 18 s on 8 vCPUs (AMD EPYC).", "HSE06 band edges of the host in our DFT code (6 atoms): 16 s on 8 vCPUs (AMD EPYC).", "HSE06 relaxation, with a search for lower states, in our DFT code, 3 runs (60 atoms): 271 to 450 s each on 8 vCPUs (AMD EPYC, Intel Xeon).", "DD-RSH-CAM single point, with a search for lower states, in our DFT code (60 atoms): 29 s on one H200.", "DD-RSH-CAM relaxation, with a search for lower states, in our DFT code (60 atoms): 12 s on one H200.", "DD-RSH-CAM band edges of the host in our DFT code (6 atoms): 8 s on 16 vCPUs (AMD EPYC).", "DD-RSH-CAM relaxation of the host's own cell in our DFT code (6 atoms): 31 s on 8 vCPUs (Intel Xeon).", "DD-RSH-CAM band edges of the host in our DFT code (6 atoms): 13 s on 8 vCPUs (AMD EPYC).", "DD-RSH-CAM relaxation, with a search for lower states, in our DFT code, 3 runs (60 atoms): 412 to 3,114 s each on 8 vCPUs (AMD EPYC, Intel Xeon).", "HSE06 single point of a reference in our DFT code, 2 runs (2 atoms): 32 to 41 s each on 8 vCPUs (AMD EPYC).", "r²SCAN single point, with a search for lower states, in our DFT code, 3 runs (60 atoms): 29 to 38 s each on 8 vCPUs (AMD EPYC).", "r²SCAN single point of a reference in our DFT code, 2 runs (2 atoms): 8 to 11 s each on 8 vCPUs (AMD EPYC, Intel Xeon)."]}